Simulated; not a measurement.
{"formula": "Mo2Te3Se", "space_group": "P-6m2", "property": "Bader charges", "method": {"name": "r²SCAN+rVV10, with Bader's analysis of the density", "program": "our DFT code", "known_error": "In our tests on over 100 crystals, our DFT code's and VASP's mean charges of an element differed by 0.01 e in the median, and by about 0.3 e at most, in perchlorates, where our DFT code's match a calculation with all the electrons."}, "notes": ["Sites are numbered by element in the order of the structure's list, and are given only where an element's atoms differ by 0.05 e or more.", "A Bader charge is not an oxidation state: in a salt it's usually smaller, and in an alloy it also counts how the atoms share the space.", "Our own script averages the atoms' charges, and gives any maximum of the density on a bond between two like atoms of a non-metal or metalloid to those atoms.", "The values leave out spin–orbit coupling."], "caution": "The crystal's structure or ground state is in some doubt; see the notes after the results.", "values": {"mean_charges_e": {"Mo": 0.77, "Te": -0.32, "Se": -0.57}, "charges_of_unlike_sites_e": {"Mo1": 1.11, "Mo2": 0.66, "Mo3": 0.65}, "mean_basin_volumes_Å3": {"Mo": 15.6, "Te": 29.6, "Se": 26.0}}, "structure": {"cell": {"a": 3.479, "c": 27.843}, "sites": [["Mo", "1a", 0, 0, 0], ["Mo", "1b", 0, 0, 0.5], ["Mo", "2h", "1/3", "2/3", 0.2429], ["Te", "2g", 0, 0, 0.1776], ["Te", "2g", 0, 0, 0.3082], ["Te", "2h", "1/3", "2/3", 0.4347], ["Se", "2h", "1/3", "2/3", 0.0576]], "relaxed_in": "r²SCAN+rVV10", "starting_structure": "a calculated one from the Alexandria database"}, "ground_state": {"method": "r²SCAN+rVV10", "program": "our DFT code", "energy_above_hull_meV_per_atom": 23, "magnetic_order": "none"}, "notes_on_the_results": {"notes": ["The remaining notes are on the crystal's structure and ground state.", "The crystal's relaxation began in space group P3m1 with 12 atoms in the primitive cell, and ended within 0.03 Å of the higher symmetry of space group P-6m2.", "In r²SCAN+rVV10, a gap as narrow as this crystal's is often half the real one, or less."]}, "run_times": {"this_property": ["Our DFT code, r²SCAN+rVV10 single point with Bader charges (12 atoms, 242 k-points): 71 s on 4 vCPUs (AMD EPYC)."]}}